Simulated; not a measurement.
{"formula": "Sc10Ge3Te3", "space_group": "P-62m", "property": "orbital make-up of the electronic states", "method": {"name": "r²SCAN, with Löwdin's projections of the states", "program": "our DFT code", "known_error": "In our tests on 61 crystals, our DFT code and VASP agreed within 0.05 eV on a centre and 1 point on a share nine times in ten, but another choice of orbitals often changes a share by 10 to 60% of itself, and typically moves a centre by 0.1 eV, or by 0.3 for an early metal's d and 0.7 for a metal's p."}, "notes": ["Our DFT code projects the states on free atoms' orbitals, made orthogonal by Löwdin's method, and our own script averages over energy, so counts and shares are approximate.", "A shell's centre is the mean energy of the middle 80% of its filled states, over all its element's atoms, and its marks are the means around their 10% and 90% points. Its count includes its share of the bonds, so a formally empty shell has one too.", "Energies are from the Fermi level, and states are counted down to −17 eV. A shell may have gaps between its marks, so its centre is a mean and needn't be a level. Weight in a distant band can pull a mark far out, and the centre too.", "Densities of states are of both spins, and are converged to about 5%, except beside narrow peaks and in dips. Those at the Fermi level are averaged over about 0.1 eV, so beside a steep edge they take in its tail.", "The rest of the states lies in shells that aren't named, such as most elements' outer s, or in no orbital, as between the atoms. Most metals' empty p shells aren't projected on, so their neighbours' counts and shares take in part of that weight.", "The d shell of Sc is wide enough to take in part of the neighbours' states, so its weight in the filled states and at the Fermi level can be too high.", "These states are calculated without spin–orbit coupling, which would split Te 5p.", "The remaining notes are on the crystal's structure and ground state.", "r²SCAN can give a metal moments that are too large, or that the real one lacks, and can choose the wrong order."], "structure": {"cell": {"a": 8.237, "c": 5.81}, "sites": [["Sc", "3f", 0.2465, 0, 0], ["Sc", "3g", 0.7531, 0, 0.5], ["Sc", "4h", "1/3", "2/3", 0.2415], ["Ge", "3f", 0.6169, 0, 0], ["Te", "3g", 0.3897, 0, 0.5]], "relaxed_in": "r²SCAN", "starting_structure": "a calculated one from the Alexandria database"}, "values": {"filled_shells": {"Sc 3d": {"electrons_per_atom": 2.0, "centre_eV": -1.79, "lower_mark_eV": -6.0, "upper_mark_eV": -0.3}, "Ge 4s": {"electrons_per_atom": 1.5, "centre_eV": -8.85, "lower_mark_eV": -9.3, "upper_mark_eV": -6.6}, "Ge 4p": {"electrons_per_atom": 3.5, "centre_eV": -2.51, "lower_mark_eV": -4.9, "upper_mark_eV": -1.6}, "Te 5s": {"electrons_per_atom": 1.6, "centre_eV": -13.22, "lower_mark_eV": -13.5, "upper_mark_eV": -11.5}, "Te 5p": {"electrons_per_atom": 4.4, "centre_eV": -5.01, "lower_mark_eV": -6.1, "upper_mark_eV": -3.2}}, "states_at_the_fermi_level_per_eV_per_atom": 0.53, "mean_states_per_eV_per_atom_in_ranges_from_the_fermi_level": {"−1.5 to 0 eV": 0.51, "−0.3 to 0 eV": 0.48, "0 to 0.3 eV": 0.68, "0 to 1.5 eV": 0.87}, "shares_at_the_fermi_level_percent": {"Sc 3d": 87, "Ge 4p": 3, "Te 5p": 2, "the rest": 9}, "states_at_the_fermi_level_per_eV_per_atom_of_its_element": {"Sc 3d": 0.73, "Ge 4s": 0.004, "Ge 4p": 0.072, "Te 5s": 0.008, "Te 5p": 0.044}}, "ground_state": {"method": "r²SCAN", "program": "our DFT code", "energy_above_hull_meV_per_atom": 56, "magnetic_order": "ferromagnetic"}, "notes_on_the_results": {"notes": ["Within 1.5 eV of the Fermi level the density of states, per eV and atom and averaged over about 0.1 eV, is highest (1.20) at +0.85 eV. Within 1.5 eV of the Fermi level it is lowest (0.092) at −1.45 eV."]}, "run_times": {"this_property": ["Our DFT code, r²SCAN single point with density of states (16 atoms, 150 k-points, 972-point k-mesh for the density of states, spin-polarised): 2.4 min on 16 vCPUs (AMD EPYC)."]}}